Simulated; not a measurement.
{"formula": "HfZr4", "space_group": "Imma", "property": "plasma frequency and Fermi velocity", "method": {"name": "r²SCAN", "program": "The DFT code and BoltzTraP2 26.3.1", "known_error": "In our tests on 28 metals, its plasma frequencies missed the measured ones by 13% in the median and were mostly too high, most of all in the magnets Fe and FeSn, at 1.7 and 2.6 times the measured."}, "notes": ["BoltzTraP2 interpolated the bands from 2800 irreducible k-points. The sums over the Fermi surface are at 300 K, without spin–orbit coupling. The plasma frequency is Drude's, unscreened. All electrons are taken to have one mean free path λ, which isn't calculated. Correlations that make electrons heavier are left out."], "values": {"plasma_frequency_eV": 3.67, "rms_fermi_velocity_1e5_m_per_s": 3.37, "resistivity_times_mean_free_path_1e-16_ohm_m2": 13.1, "lowest_plasma_frequency_eV": 3.26, "highest_plasma_frequency_eV": 3.92, "resistivity_times_mean_free_path_along_best_axis_1e-16_ohm_m2": 11.8, "resistivity_times_mean_free_path_along_worst_axis_1e-16_ohm_m2": 16.4}, "structure": {"cell": {"a": 4.916, "b": 6.281, "c": 14.908}, "sites": [["Hf", "4e", 0, 0.25, 0.3956], ["Zr", "4a", 0, 0, 0], ["Zr", "4e", 0, 0.25, 0.6021], ["Zr", "8h", 0, 0.0005, 0.2026]], "relaxed_in": "r²SCAN", "starting_structure": "a calculated one from the Alexandria database"}, "ground_state": {"method": "r²SCAN", "program": "dft", "energy_above_hull_meV_per_atom": 56, "magnetic_order": "none"}, "notes_on_the_results": {"notes": ["The plasma frequency is 3.92 eV along b, 3.79 along a and 3.26 along c, with a root mean square of 3.67. On their own k-mesh, these sums have 1.04 states per eV and atom at the Fermi level.", "The resistivity times λ is 11.8 × 10⁻¹⁶ Ω m² along a, 12.0 along b and 16.4 along c, with a harmonic mean of 13.1."]}, "run_times": {"this_property": ["r²SCAN single point with band energies, 10 runs (10 atoms, 200 k-points): from 11 s (bands at 65 k-points) to 49 s (bands at 1,178 k-points) on 16 vCPUs, summing to 4.6 min.", "BoltzTraP2, band interpolation and Boltzmann transport, 5 runs (10 atoms, 10 bands): from 3 s (65 irreducible k-points) to 42 s (2,800 irreducible k-points) on 4 vCPUs (Intel Xeon), summing to 60 s.", "Together these used 78 vCPU-minutes."]}}